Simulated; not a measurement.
{"formula": "CsPbI3", "space_group": "Pnma", "property": "relaxed structure and ground state", "method": {"name": "optB88-vdW", "program": "VASP 6.6.1", "in_general": "The crystal is relaxed with density functional theory in VASP, a plane-wave PAW code, using optB88-vdW, a nonlocal van der Waals functional, with spin. DFT starts from a learned potential's guess (PET-MAD or PET-OMat) where that lies near the starting structure, and from the starting structure too where the guess goes far. A few collinear magnetic orders are tried wherever a moment survives, and the relaxation keeps the starting symmetry unless such an order lowers it. All this is at 0 K, for perfectly ordered crystals, without zero-point energy, spin–orbit coupling or a Hubbard U. VASP gives the energies, forces and stresses, and our own optimiser moves the atoms and the cell, with the stress corrected for the finite cutoff.", "caveats": ["Spin–orbit coupling, which is left out, may narrow this gap. In our tests on 186 insulators with lead, pooled over methods from PBE and r²SCAN to hybrids and G₀W₀, it took 0.3 eV off the gap in the median, and up to 1.4.", "Two forms have this group. This is the black perovskite, and the yellow form is calculated apart."]}, "structure": {"cell": {"a": 9.182, "b": 12.534, "c": 8.194}, "sites": [["Cs", "4c", 0.0971, 0.25, 0.4538], ["Pb", "4a", 0, 0, 0], ["I", "4c", 0.4953, 0.25, 0.5903], ["I", "8d", 0.1865, 0.5419, 0.6709]], "relaxed_in": "optB88-vdW", "starting_structure": "a measured one from the Crystallography Open Database", "before_relaxation": {"space_group": "Pnma", "cell": {"a": 8.864, "b": 12.484, "c": 8.578}, "sites": [["Cs", "4c", 0.0616, 0.25, 0.4799], ["Pb", "4a", 0, 0, 0], ["I", "4c", 0.497, 0.25, 0.5646], ["I", "8d", 0.1987, 0.5327, 0.6955]]}}, "values": {"volume_Å3_per_atom": 47.15, "density_g_per_cm3": 5.08, "formation_energy_eV_per_atom": -1.069, "band_gap_eV": 1.88, "least_direct_gap_eV": 1.88, "magnetic_order": "none"}, "measured": ["Measured at 295 K: a = 8.864 Å, b = 12.484 Å and c = 8.578 Å (Straus et al., Journal of the American Chemical Society, 2019; COD 4127359). The relaxed volume is 0.7% smaller. In the measured cell, the relaxed fractional coordinates put the farthest atom 0.39 Å from its measured place."], "notes_on_the_results": {"notes": ["Relaxed CsPbI₃: space group Pnma, 20 atoms in the primitive cell, 47.15 Å³ per atom, 5.08 g/cm³", "Neighbours: Cs has 9 I at 3.82 to 4.55 Å. Pb has 6 I (2 at 3.22 and 4 at 3.24 Å) [PbI₆ octahedron, angles 85 to 95°]. I1 has 2 Pb at 3.22 Å (153° apart) and 3 Cs (1 at 3.82, 1 at 3.85 and 1 at 4.55 Å). I2 has 2 Pb at 3.24 Å (143° apart) and 3 Cs (1 at 3.82, 1 at 4.02 and 1 at 4.15 Å).", "DFT ends in this structure both from the starting structure and from a learned potential's guess.", "Formation energy: −1.069 eV per atom, from bcc Cs (space group Im-3m), fcc Pb (space group Fm-3m) and solid I₂ (space group Cmce).", "Magnetism: no moments survive from a start with parallel spins.", "Band gap (optB88-vdW): 1.88 eV, direct, at Γ. Spin–orbit coupling, which is left out, may narrow this gap. In our tests on 186 insulators with lead, pooled over methods from PBE and r²SCAN to hybrids and G₀W₀, it took 0.3 eV off the gap in the median, and up to 1.4."]}, "run_times": {"this_calculation": ["VASP, optB88-vdW single point, 2 runs (20 atoms, 8 k-points, spin-polarised, light settings): 1.8 to 2.2 min each on 32 vCPUs.", "The learned potential PET-OMat, finite-difference Hessian to precondition DFT's relaxation, 3 runs (20 atoms): 7 to 8 s each on 4 vCPUs (Intel Xeon), summing to 23 s.", "VASP, optB88-vdW relaxation, 3 runs (20 atoms): from 6.8 min (24 k-points, 3 steps) to 11 min (4 k-points, 7 steps) on 32 vCPUs (AMD EPYC), summing to 25 min.", "VASP, optB88-vdW single point with band energies (20 atoms, 12 k-points, bands at 51 k-points): 21 min on 32 vCPUs (AMD EPYC).", "Together these used 27 vCPU-hours."]}}